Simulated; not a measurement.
{"formula": "Mg3Sn2O7", "space_group": "Cmc2_1", "property": "Bader charges", "method": {"name": "r²SCAN, with Bader's analysis of the density", "program": "our DFT code", "known_error": "In our tests on over 100 crystals, our DFT code's and VASP's mean charges of an element differed by 0.01 e in the median, and by about 0.3 e at most, in perchlorates, where our DFT code's match a calculation with all the electrons."}, "notes": ["Sites are numbered by element in the order of the structure's list, and are given only where an element's atoms differ by 0.05 e or more.", "A Bader charge is not an oxidation state: in a salt it's usually smaller, and in an alloy it also counts how the atoms share the space.", "Our own script averages the atoms' charges, and gives any maximum of the density on a bond between two like atoms of a non-metal or metalloid to those atoms.", "The values leave out spin–orbit coupling.", "The remaining notes are on the crystal's structure and ground state.", "The gap in r²SCAN is typically 20 to 30% too narrow, by our tests."], "values": {"mean_charges_e": {"Mg": 1.76, "Sn": 2.56, "O": -1.48}, "charges_of_unlike_sites_e": {"O1": -1.47, "O2": -1.46, "O3": -1.44, "O4": -1.56}, "mean_basin_volumes_Å3": {"Mg": 5.0, "Sn": 9.7, "O": 14.0}}, "structure": {"cell": {"a": 18.393, "b": 5.312, "c": 5.421}, "sites": [["Mg", "4a", 0, 0.2394, 0], ["Mg", "8b", 0.2002, 0.2651, 0.0958], ["Sn", "8b", 0.1054, 0.2523, 0.5374], ["O", "4a", 0, 0.1225, 0.625], ["O", "8b", 0.077, 0.411, 0.2026], ["O", "8b", 0.1371, 0.0691, 0.8491], ["O", "8b", 0.2075, 0.3806, 0.4626]], "relaxed_in": "r²SCAN", "starting_structure": "a calculated one from the Alexandria database"}, "ground_state": {"method": "r²SCAN", "program": "our DFT code", "energy_above_hull_meV_per_atom": 70, "magnetic_order": "none"}, "run_times": {"this_property": ["Our DFT code, r²SCAN single point with Bader charges (24 atoms, 189 k-points): 13 s on 16 vCPUs (AMD EPYC)."]}}